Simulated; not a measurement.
{"formula": "AuAlTe", "space_group": "C2/m", "property": "electric field gradients and quadrupole couplings", "method": {"name": "r²SCAN+rVV10", "program": "dft", "known_error": "These runs use's own PAW data, which differ from the ground state's."}, "notes": ["The gradients are for atoms at rest. Vzz is the tensor's principal value of largest size. A coupling is the size of eQVzz/h, for the isotope's tabulated quadrupole moment Q (Stone, IAEA, INDC(NDS)-0833, 2021).", "Spin–orbit coupling is left out, which can move the gradients at and beside Au and Te. In our tests it moved some heavy elements' by next to nothing, and Bi's in Bi₂Se₃ by over half."], "caution": "Some of these results are doubtful; see the notes after them.", "structure": {"cell": {"a": 11.19, "b": 4.342, "c": 6.72, "beta": 116.63}, "sites": [["Au", "4i", 0.071, 0, 0.3308], ["Al", "4i", 0.3225, 0, 0.4783], ["Te", "4i", 0.3934, 0, 0.15]], "relaxed_in": "r²SCAN+rVV10", "starting_structure": "a calculated one from the Alexandria database"}, "values": {"sites": {"Au": {"Vzz_1e21_V_per_m2": 42.3, "asymmetry": 0.1, "Vzz_axis": "at 76° to its shortest bond (to Al)", "isotope": "197Au", "quadrupole_coupling_size_MHz": 559, "highest_NQR_line_MHz": 280}, "Al": {"Vzz_1e21_V_per_m2": 2.04, "asymmetry": 0.2, "isotope": "27Al", "quadrupole_coupling_size_MHz": 7.22, "highest_NQR_line_MHz": 2.15}, "Te": {"Vzz_1e21_V_per_m2": 14.8, "asymmetry": 0.66}}}, "ground_state": {"method": "r²SCAN+rVV10", "program": "dft", "energy_above_hull_meV_per_atom": 59, "magnetic_order": "none"}, "notes_on_the_results": {"notes": ["By Löwdin's projections in the DFT code, Au's d orbitals hold 9.62 electrons, and dxy + dx²−y² − (dxz + dyz)/2 − dz² is −0.17, with z along the axis of Vzz. These counts move charge from anions to cations, so they compare only between sites with like neighbours, and to about 0.03 electron. A positive imbalance makes Vzz more positive, but uneven p orbitals, which aren't counted, often outweigh it.", "The gradient at Au is less sure than the known error says. Those of linear gold(I) were 11 to 38% too small, and those of square-planar gold(III) up to 1.9 mm/s off, most of all where the measured one is near zero.", "At Al and Te, a coarser mesh of k-points may change the gradient by up to a quarter, or by 0.04 × 10²¹ V/m² where it is small."]}, "run_times": {"this_property": ["r²SCAN+rVV10 single point with electric field gradients (6 atoms, 2,800 k-points): 1.8 min on 4 vCPUs (Intel Xeon).", "r²SCAN+rVV10 single point with electric field gradients on a coarser k-mesh as a check (6 atoms, 1,350 k-points): 40 s on 4 vCPUs (Intel Xeon).", "r²SCAN+rVV10 single point (6 atoms, 576 k-points): 11 s on 16 vCPUs (AMD EPYC).", "Together these used 13 vCPU-minutes."]}}